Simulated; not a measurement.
{"what": "Modifying a surface, as before an etch: added Br, on bare Pd(100)", "coverage": "4 Br atoms in the cell, which is 3.3 per nm², or 1/4 for each (1×1) cell of the unreconstructed face", "series": "The coverage changes, through 1, 4, 8, 12 and 16 in the cell.", "method": "Plane-wave PAW DFT in our DFT code, with a smooth cutoff centred on 570 eV, a Γ-centred 3×3 mesh, a dipole correction, and Gaussian smearing of 0.2 eV, extrapolated to zero. Slabs and gases were relaxed in r²SCAN+rVV10. RPBE and rev-vdW-DF2 are single points on the r²SCAN+rVV10 structures and lattice, and of those only rev-vdW-DF2 has dispersion. The cell keeps the untreated lattice, so a modified layer can be strained. Energies have no zero-point, thermal or spin–orbit terms, and none is a barrier. Each slab's energy had a search for lower electronic states, spin-polarised ones included. Each gas is the lowest of a few shapes, in each functional's own lowest spin, which needn't be the measured ground state.", "starting_surface": "Pd₈₀, over 121.1 Å². The slab was cut from the bulk crystal, with 5 atomic layers. The lowest 2 are held at the bulk's places.", "search": "Basin hopping with short anneals, on the learned potentials PET-MAD-XS and PET-MAD-S (1.6), which have no spin, tried 10,797 structures, with the added atoms on the surface, in its bonds and beneath it. The lowest structures with other added elements were also tried here, first on a learned potential. The surface's own atoms could move, but none was added or lost. A structure didn't count if a molecule had come off, if two like added atoms had bonded, if one lay among the held atoms, or if it stood over 6 Å above the starting top. DFT calculated 16 of them and relaxed 3, with PET-MAD-S choosing the optimiser's steps. The lowest in this cell needn't be the real surface's form, nor one that it can reach.", "known_errors": "This kind's check against measurements passed for structures, and missed for energies and levels. In r²SCAN+rVV10, 25 bond lengths of adatoms on metals, Si and Ge were off by a mean 1.3% (0.03 Å), and the commonest site was right in all 30 layers, though for I on Ni(100) the lowest structure was a rebuilt one, and not the measured overlayer. It overbound H, O, Cl and I on metals by a mean 12% of the bond to the free atom (0.41 eV in 14 cases, against a mark of 8%), and by 28% in the four with a halogen. On those 14, rev-vdW-DF2 erred by 12% and RPBE by 5%. They take the lowest calculated coverage, which can be below the measured one. In r²SCAN+rVV10, eight changes of a work function, ionisation energy or electron affinity were off by a mean 38% (0.51 eV, against a mark of 25%), and 11 of 12 measured signs were right. The largest error was 87% (2.6 eV), for O on diamond, where the search found a rebuilt layer that the real surface needn't have. Against nine measured enthalpies of reactions among main-group gases, the bare electronic energies were off by a mean 2% (0.16 eV) in r²SCAN+rVV10, 8% in RPBE, 5% in rev-vdW-DF2 and 2% in HSE06. Against four of tungsten's fluorides, which also lack spin–orbit coupling, r²SCAN+rVV10 overbound by a mean 7% (0.9 eV). Removal energies haven't been checked against measurements, and aren't etch rates. They can jump by several eV between coverages, with how well the hole heals. Of about 1,600 whose remaining atoms another calculation also reached, a fifth were over 10% lower with the rest in its lowest known form. RPBE's removal energies can be far below the others'. In one test each on Si, TiN and HfO₂, relaxing the slabs in RPBE at its own volume raised them by 1, 5 and 19% (up to 0.65 eV), which closed under a fifth of that difference. A second search, twice as hard and from another seed, ended over 0.05 eV a cell above or below the first in 3 of 78 plain overlayers, and in 33 of 76 rebuilt layers. Those 33 differed by a median 3% of the mean reaction energy (0.04 eV), and four by over 10%. On the same structures and one k-point, VASP differed from our DFT code by a mean 0.7% in both 173 reaction energies (0.01 eV) and 100 removal energies (0.03 eV).", "doubts": ["Some of these results are doubtful; see the notes after them."], "lowest_structure_in_r²SCAN+rVV10": "The added atoms lie on the surface, and break none of its back bonds.", "reaction_energies_eV (negative is downhill)": [{"reaction": "1/2 Br₂(g) → Br(surface)", "mean_from_the_starting_surface": {"r²SCAN+rVV10": -2.49, "RPBE": -1.58, "rev-vdW-DF2": -2.18}, "methods_on_its_sign": "they agree", "mean_from_1_to_4_in_the_cell": {"r²SCAN+rVV10": -2.49, "RPBE": -1.57, "rev-vdW-DF2": -2.17}}, {"reaction": "Br(g) → Br(surface)", "mean_from_the_starting_surface": {"r²SCAN+rVV10": -3.66, "RPBE": -2.7, "rev-vdW-DF2": -3.42}, "methods_on_its_sign": "they agree"}, {"reaction": "HBr(g) → Br(surface) + 1/2 H₂(g)", "mean_from_the_starting_surface": {"r²SCAN+rVV10": -1.97, "RPBE": -1.11, "rev-vdW-DF2": -1.73}, "methods_on_its_sign": "they agree"}], "taking_off_an_atom": {"about": "The energy to take one atom of the surface into the gas, alone or with ligands from within 5 Å. PET-MAD-S ranked up to 12 unlike atoms that have enough within that reach, mostly with only their own and the nearest others, and DFT relaxed what the easiest of those left behind. That had no further search, so each value is an upper bound on its reaction's energy in this cell. A lone atom was taken from a modified site. Bonds and moves are net changes, since a like atom can drop into the hole. Only these products were tried.", "from_this_surface": [{"leaves_as": "Pd(g)", "its_unpaired_electrons_in_r²SCAN+rVV10": 0, "energy_eV": {"r²SCAN+rVV10": 5.05, "RPBE": 3.47, "rev-vdW-DF2": 4.62}, "methods_on_the_sign": "they agree", "bonds_cut": {"Pd–Pd": 8, "Pd–Br": 1}, "atoms_tried": 1, "largest_move_of_the_rest_Å": 0.11, "doubts": ["Some of these results are doubtful; see the notes after them."], "notes_on_the_results": {"doubts": ["It's magnetic in r²SCAN+rVV10 (27.6 μB over all atoms) but hardly or not at all in RPBE, so that may be r²SCAN's known excess of magnetism.", "In r²SCAN+rVV10 the program warned of: unconfirmed state.", "In RPBE the program warned of: unconfirmed state.", "In rev-vdW-DF2 the program warned of: unconfirmed state."]}}, {"leaves_as": "PdBr₂(g)", "its_unpaired_electrons_in_r²SCAN+rVV10": 2, "energy_eV": {"r²SCAN+rVV10": 6.81, "RPBE": 4.19, "rev-vdW-DF2": 6.18}, "methods_on_the_sign": "they agree", "bonds_cut": {"Pd–Pd": 8, "Pd–Br": 7}, "its_ligands": "It had 1 of its 2 ligands, and took 1 from other atoms.", "atoms_tried": 1, "largest_move_of_the_rest_Å": 0.11, "doubts": ["Some of these results are doubtful; see the notes after them."], "notes_on_the_results": {"doubts": ["It's magnetic in r²SCAN+rVV10 (27.6 μB over all atoms) but hardly or not at all in RPBE, so that may be r²SCAN's known excess of magnetism.", "In r²SCAN+rVV10 the program warned of: unconfirmed state.", "In RPBE the program warned of: unconfirmed state.", "In rev-vdW-DF2 the program warned of: unconfirmed state."]}}], "from_the_starting_surface": [{"leaves_as": "Pd(g)", "its_unpaired_electrons_in_r²SCAN+rVV10": 0, "energy_eV": {"r²SCAN+rVV10": 5.07, "RPBE": 3.61, "rev-vdW-DF2": 4.66}, "methods_on_the_sign": "they agree", "bonds_cut": {"Pd–Pd": 8}, "atoms_tried": 1, "largest_move_of_the_rest_Å": 0.07, "doubts": ["Some of these results are doubtful; see the notes after them."], "notes_on_the_results": {"doubts": ["It's magnetic in r²SCAN+rVV10 (28.3 μB over all atoms) but hardly or not at all in RPBE, so that may be r²SCAN's known excess of magnetism.", "In r²SCAN+rVV10 the program warned of: unconfirmed state.", "In RPBE the program warned of: unconfirmed state.", "In rev-vdW-DF2 the program warned of: unconfirmed state."]}}]}, "the_modified_layer": {"about": "All in r²SCAN+rVV10, as means over each group. For the surface's own atoms, two numbers are the values before and after the modification. Bonds are judged by distance. A back bond joins two of the starting surface's atoms, other than H and terminal groups, and counts as broken once it's 25% longer or another atom has gone into it. ICOHP (more negative for a stronger covalent bond, and not a bond energy) and the bond order ICOBI come from our DFT code's own, still provisional projection, and compare only between bonds of the same elements. Bader's charges are left out where their basins are in doubt. Löwdin's depend on the projection, and show only trends.", "added_atoms": [{"atoms": "4 Br, bonded to 4 Pd", "height_over_those_Å": 1.69, "Bader_charge_e": -0.28, "Löwdin_charge_e": -0.17, "Br–Pd": {"length_Å": 2.604, "ICOHP_eV": -1.36, "ICOBI": 0.21}}], "lowest_and_highest_added_atom_over_the_starting_top_Å": [1.72, 1.72], "mean_distance_to_the_nearest_like_added_atom_Å": {"Br": 5.5}, "the_surface's_atoms": [{"atoms": "16 Pd, bonded to 1 Br of the added atoms", "rise_Å": 0.03, "Bader_charge_e": [-0.03, 0.05], "change_of_Löwdin_charge_e": 0.08, "size_of_the_Hirshfeld_moment_μB": [0.28, 0.23], "back_bonds_an_atom": {"before": 8.0, "kept": 8.0}, "kept_back_bonds": {"to": "Pd", "length_Å": [2.745, 2.754], "ICOHP_eV": [-0.94, -0.88], "ICOBI": [0.176, 0.158]}}], "broken_back_bonds_in_the_cell": 0, "the_cell's_net_and_summed_absolute_moments_μB": {"before": [28.15, 28.3], "after": [26.99, 27.1]}}, "levels_eV": {"work_function_before_and_after": {"r²SCAN+rVV10": [5.14, 5.08], "RPBE": [4.9, 4.77], "rev-vdW-DF2": [5.39, 5.12]}, "its_change": {"r²SCAN+rVV10": -0.06, "RPBE": -0.13, "rev-vdW-DF2": -0.26}}, "other_structures": {"others_that_r²SCAN+rVV10_relaxed_to_within_0.01_to_0.2_eV_a_cell": 1, "some_with_other_sites_or_bonds (which needn't be the next lowest)": [{"r²SCAN+rVV10_energy_above_this_one_eV_a_cell": 1.13, "added_atoms": "3 Br bonded to 4 Pd; 1 Br bonded to 3 Pd. Broken bonds of the surface's own: 8. New ones: 6."}]}, "structure": {"about": "Relaxed in r²SCAN+rVV10, in Cartesian Å, and without its 32 deepest atoms.", "cell": [[11.004, 0.0, 0.0], [0.0, 11.004, 0.0], [0.0, 0.0, 27.0]], "added": ["Br 5.50 0.00 11.48", "Br 11.00 8.25 11.48", "Br 0.00 2.75 11.48", "Br 5.50 5.50 11.48"], "others": ["Pd 1.40 6.85 9.79", "Pd 6.90 4.10 9.79", "Pd 9.61 6.85 9.79", "Pd 4.10 9.60 9.79", "Pd 9.61 1.35 9.79", "Pd 1.40 1.35 9.79", "Pd 6.90 9.60 9.79", "Pd 4.10 4.10 9.79", "Pd 9.61 9.65 9.79", "Pd 4.10 1.40 9.79", "Pd 6.90 6.90 9.79", "Pd 1.40 9.65 9.79", "Pd 9.61 4.15 9.79", "Pd 1.40 4.15 9.79", "Pd 6.90 1.40 9.79", "Pd 4.10 6.90 9.79", "Pd 2.72 0.00 7.85", "Pd 8.28 5.50 7.85", "Pd 8.22 8.25 7.85", "Pd 8.28 0.00 7.85", "Pd 8.22 2.75 7.85", "Pd 2.72 5.50 7.85", "Pd 2.78 8.25 7.85", "Pd 2.78 2.75 7.85", "Pd 11.00 0.00 7.81", "Pd 5.50 2.75 7.81", "Pd 0.00 5.50 7.81", "Pd 5.50 8.25 7.81", "Pd 0.00 8.25 7.81", "Pd 5.50 11.00 7.81", "Pd 5.50 5.50 7.81", "Pd 0.00 2.75 7.81", "Pd 6.88 6.88 5.89", "Pd 9.62 6.88 5.89", "Pd 9.62 9.63 5.89", "Pd 1.38 9.63 5.89", "Pd 4.12 6.88 5.89", "Pd 4.12 1.37 5.89", "Pd 6.88 9.63 5.89", "Pd 6.88 1.37 5.89", "Pd 9.62 4.12 5.89", "Pd 1.38 4.12 5.89", "Pd 1.38 1.38 5.89", "Pd 4.12 4.13 5.89", "Pd 6.88 4.13 5.89", "Pd 9.62 1.38 5.89", "Pd 4.12 9.63 5.88", "Pd 1.38 6.88 5.88"]}, "notes_on_the_results": {"doubts": ["It's magnetic in r²SCAN+rVV10 (27.1 μB over all atoms) but hardly or not at all in RPBE, so that may be r²SCAN's known excess of magnetism.", "In r²SCAN+rVV10 the program warned of: unconfirmed state.", "In RPBE the program warned of: unconfirmed state.", "In rev-vdW-DF2 the program warned of: unconfirmed state.", "Of the starting surface: It's magnetic in r²SCAN+rVV10 (28.3 μB over all atoms) but hardly or not at all in RPBE, so that may be r²SCAN's known excess of magnetism.", "Of the starting surface: In r²SCAN+rVV10 the program warned of: unconfirmed state.", "Of the starting surface: In RPBE the program warned of: unconfirmed state.", "Of the starting surface: In rev-vdW-DF2 the program warned of: unconfirmed state."]}, "run_times": ["r²SCAN+rVV10 relaxation of the starting surface in our DFT code, with other functionals' single points (80 atoms): 10,379 s on 16 vCPUs (Intel Xeon).", "r²SCAN+rVV10 relaxations of a gas in our DFT code, with other functionals' single points, 6 runs (1 to 3 atoms): 29 to 2,211 s each on 8 vCPUs (AMD EPYC, Intel Xeon).", "relaxations with the treatment undone, on the learned potential PET-MAD-S (1.6): 38 s on 32 vCPUs (AMD EPYC 9755).", "r²SCAN+rVV10 relaxations of the surfaces that products leave behind, in our DFT code, with other functionals' single points, 2 runs (79 to 83 atoms): 2,116 to 6,127 s each on 32 vCPUs (AMD EPYC, AMD EPYC 9755).", "basin hopping on the learned potentials PET-MAD-XS and PET-MAD-S (1.6), 2 runs (84 atoms): 699 to 865 s each on 16 vCPUs (AMD EPYC, Intel Xeon).", "r²SCAN+rVV10 relaxations of a coverage's candidates in our DFT code, with other functionals' single points (84 atoms): 8,672 s on 32 vCPUs (Intel Xeon 6975P-C).", "relaxations with a learned potential, and not DFT (84 atoms): 1 s on one shared H100."]}